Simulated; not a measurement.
{"formula": "Ba2Ni2Ge", "space_group": "R-3m", "property": "plasma frequency and Fermi velocity", "method": {"name": "r²SCAN+rVV10", "program": "The DFT code and BoltzTraP2 26.3.1", "known_error": "In our tests on 28 metals, its plasma frequencies missed the measured ones by 13% in the median and were mostly too high, most of all in the magnets Fe and FeSn, at 1.7 and 2.6 times the measured."}, "notes": ["BoltzTraP2 interpolated the bands from 198 irreducible k-points. The sums over the Fermi surface are at 300 K, without spin–orbit coupling. The plasma frequency is Drude's, unscreened. All electrons are taken to have one mean free path λ, which isn't calculated. Correlations that make electrons heavier are left out.", "These are the figures of the magnetic order that is given, and can change much with that order.", "The remaining notes are on the crystal's structure and ground state.", "r²SCAN+rVV10 can give a metal moments that are too large, or that the real one lacks, and can choose the wrong order."], "caution": "The crystal's structure or ground state is in some doubt; see the notes after the results.", "values": {"plasma_frequency_eV": 3.45, "rms_fermi_velocity_1e5_m_per_s": 4.66, "resistivity_times_mean_free_path_1e-16_ohm_m2": 21.5, "lowest_plasma_frequency_eV": 1.55, "highest_plasma_frequency_eV": 4.08, "resistivity_times_mean_free_path_along_best_axis_1e-16_ohm_m2": 16.0, "resistivity_times_mean_free_path_along_worst_axis_1e-16_ohm_m2": 70.8, "spin_polarisation_of_current_percent": 16}, "structure": {"cell": {"a": 4.138, "c": 27.609}, "sites": [["Ba", "6c", 0, 0, 0.4277], ["Ni", "6c", 0, 0, 0.3185], ["Ge", "3a", 0, 0, 0]], "relaxed_in": "r²SCAN+rVV10", "starting_structure": "a calculated one from the Alexandria database"}, "ground_state": {"method": "r²SCAN+rVV10", "program": "dft", "energy_above_hull_meV_per_atom": 95, "magnetic_order": "ferromagnetic", "kind_of_order_is_decided_in_this_method": false}, "notes_on_the_results": {"notes": ["The plasma frequency is 4.08 eV in the ab plane and 1.55 along c, with a root mean square of 3.45.", "The resistivity times λ is 16.0 × 10⁻¹⁶ Ω m² in the ab plane and 70.8 along c, with a harmonic mean of 21.5.", "The mean plasma frequency is 2.63 eV for the majority spin and 2.24 eV for the minority spin, which add in squares. In these sums the two spins have 0.34 and 0.23 states per eV and atom, with root-mean-square velocities of 4.58 and 4.77 × 10⁵ m/s. With one relaxation time, the current's spin polarisation is 16%, in favour of the majority spin.", "The remaining notes are on the crystal's structure and ground state.", "The magnetic order is undecided, since a rougher run with opposed spins, which are slight within the atomic spheres, ended near or below parallel spins and wasn't followed up."]}, "run_times": {"this_property": ["r²SCAN+rVV10 single point with band energies, 3 runs (5 atoms, 722 k-points, spin-polarised): from 14 s (bands at 72 k-points) to 25 s (bands at 320 k-points) on 16 vCPUs (AMD EPYC), summing to 55 s.", "BoltzTraP2, band interpolation and Boltzmann transport, 2 runs (5 atoms, 8 bands): 7 s (72 irreducible k-points) and 9 s (198 irreducible k-points) on 4 vCPUs (AMD EPYC).", "Together these used 16 vCPU-minutes."]}}